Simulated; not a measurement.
{"formula": "CeCr4Al8", "space_group": "I4/mmm", "property": "surface energy and work function", "of": {"face": "(1 1 0)", "termination": "half a plane of Cr, with 2 Al at 0.96 Å beneath it as cut"}, "method": {"name": "r²SCAN on a slab", "program": "dft", "known_error": "In our r²SCAN tests on four faces of Fe and Ni, work functions were 0.25 to 1.0 eV too low, and Fe's mean surface energy matched measurement; other magnets' are untested."}, "notes": ["The slab was started in the crystal's magnetic order, and no other was tried at the face.", "Its f electrons can settle in other orbitals than the crystal's, which isn't checked directly. In our tests that moved a metal's surface energy by about 0.1 J/m², and made an oxide's far too high.", "The surface stress is rough: in our test on one face of a metal, it went from 0.8 to 1.9 N/m with the mesh and the thickness.", "The moments are sizes, for each element's outermost atoms, however deep those lie. Each is within a sphere whose radius is about 0.4 of its atom's shortest bond, so a change in that bond at the face changes the value by that alone.", "The cut leaves half of one plane on each side, and a face that ends in a whole plane can have very different values.", "The slab is bare and stoichiometric. A learned potential (PET-OMat) chose its cut and starting positions, from which r²SCAN relaxed it. A reconstruction may have been missed, and no other thickness was tried.", "The remaining notes are on the crystal's structure and ground state.", "r²SCAN leaves the 4f electron of trivalent Ce at the Fermi level, which can make an insulator a metal. A partly filled 4f shell has several states in r²SCAN, and a calculation can end in one that is up to 0.1 eV per atom above the lowest. r²SCAN puts the magnetic metals Cr, Fe and Co too low in energy beside many of their compounds, so one that has been made can seem unstable, most of all where that element is among its competing phases.", "r²SCAN can give a metal moments that are too large, or that the real one lacks, and can choose the wrong order."], "caution": "Some of these results are doubtful; see the notes after them.", "structure": {"cell": {"a": 9.099, "c": 5.206}, "sites": [["Ce", "2a", 0, 0, 0], ["Cr", "8f", 0.25, 0.25, 0.25], ["Al", "8i", 0.3508, 0, 0], ["Al", "8j", 0.2739, 0.5, 0]], "relaxed_in": "r²SCAN", "starting_structure": "a calculated one from the Materials Project", "slab": {"atoms": 52, "thickness_A": 12.9, "surface_cell": {"a": 5.21, "b": 12.87, "gamma": 90.0}}}, "values": {"surface_energy_J_per_m2": 1.74, "work_function_eV": 4.25, "tensile_surface_stress_averaged_over_directions_N_per_m": 1.0, "outer_atoms_move_out_from_slab_middle_A": {"Cr": -0.14}, "moment_within_spheres_of_topmost_atoms_μB": {"Cr": 3.44, "Ce": 0.87}, "their_moment_within_spheres_in_the_crystal_μB": {"Cr": 2.95, "Ce": 0.91}}, "ground_state": {"method": "r²SCAN", "program": "dft", "energy_above_hull_meV_per_atom": 5, "magnetic_order": "antiferromagnetic"}, "notes_on_the_results": {"notes": ["Those differ slightly, which adds to the error of any difference between the runs, and can by itself fail a check.", "The final run, on a finer mesh than the relaxation's, leaves forces of up to 0.10 eV/Å, so the moves are rough.", "The cut breaks 29.9 Al–Al (2.72 to 3.23 Å), 23.9 Cr–Al (2.63 to 2.78 Å) and 6.0 Ce–Cr (3.46 to 3.48 Å) bonds per nm², for the two new faces together.", "Another cut of this face gives 1.72 J/m², as the mean of its two sides.", "The remaining notes are on the crystal's structure and ground state.", "In its magnetic order, a distortion shifts atoms by up to 0.03 Å, which is averaged out in the structure that is given."]}, "run_times": {"this_property": ["The learned potential PET-OMat, first guess at the structure, which DFT may not use (26 atoms): 7 s on 4 vCPUs (AMD EPYC).", "The learned potential PET-OMat, screening and relaxations of candidate slabs, 4 runs: from 48 s (at most 96 atoms, 1 face) to 3.5 min (at most 197 atoms, 6 faces) on 16 vCPUs, summing to 7.5 min.", "r²SCAN relaxation in a fixed cell, with its SCF unconverged, 4 runs (spin-polarised, cell with vacuum): from 42 min (52 atoms, 21 k-points) to 1.8 h (78 atoms, 16 k-points) on 16 vCPUs (Intel Xeon), summing to 4.7 h.", "r²SCAN relaxation in a fixed cell, 4 runs (spin-polarised, cell with vacuum): from 77 min (52 atoms, 21 k-points, 5 steps) to 3.8 h (78 atoms, 16 k-points, 6 steps) on 32 vCPUs (Intel Xeon), summing to 10 h.", "r²SCAN relaxation in a fixed cell (52 atoms, 21 k-points, spin-polarised, cell with vacuum, 5 steps): 61 min on 16 vCPUs (Intel Xeon).", "r²SCAN single point, with its SCF unconverged, 5 runs (spin-polarised, cell with vacuum): from 21 min (52 atoms, 55 k-points) to 6.9 h (78 atoms, 36 k-points) on 16 vCPUs, summing to 12 h.", "r²SCAN single point, with its SCF unconverged (78 atoms, 36 k-points, spin-polarised, cell with vacuum): 66 min on 32 vCPUs (Intel Xeon).", "r²SCAN single point, 4 runs (spin-polarised, cell with vacuum): from 58 min (52 atoms, 55 k-points) to 2.3 h (78 atoms, 36 k-points) on 32 vCPUs (Intel Xeon), summing to 5.6 h.", "r²SCAN single point, 3 runs (26 atoms, spin-polarised): from 70 s (540 k-points) to 2.4 min (605 k-points) on 16 vCPUs, summing to 5.9 min.", "r²SCAN single point, out of memory (78 atoms, 36 k-points, spin-polarised, cell with vacuum): 3 s on 32 vCPUs (Intel Xeon).", "Together these used 827 vCPU-hours.", "These runs were for 5 cuts of its faces together."]}}